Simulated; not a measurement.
{"formula": "SrYAgTe2Se", "space_group": "Cmcm", "property": "relaxed structure and formation energy", "method": {"name": "r²SCAN+rVV10", "program": "dft", "known_error": "On compounds with a large volume per atom in our tests, it missed measured formation enthalpies by 0.06 eV per atom and volumes by 1.7% on average. Its competing phases and elements may have used any of our builds. Put on one zero, their energies agreed within 0.13 meV per atom in nine of ten, but about one magnetic run in fifty ended in another state."}, "notes": ["A learned potential took the relaxation's first steps, and DFT finished it. No distortion of lower symmetry was looked for, except any that an order of spins or orbitals brings, so the crystal may be unstable against one.", "The values with spin–orbit coupling rest on a further run, with no atom moved. All the others leave it out.", "The hull is built from a list of measured and predicted phases of these elements, in the same method. Most of those were relaxed by a learned potential and then loosely by DFT, which in a few left the potential's cell as it was.", "In our tests the cohesive energies of 22 transition metals missed by 0.4 eV per atom on average, and a compound carries its elements' errors in proportion.", "Our list of phases has no other structure of this formula, so none was compared.", "r²SCAN+rVV10 puts Cu's and Ag's filled d levels too high, so such a compound's gap is typically 0.6 to 1.1 eV too narrow, and can close.", "With spin–orbit coupling a gap in r²SCAN+rVV10 is usually too narrow, so it needn't be nearer the real one than the gap without."], "structure": {"cell": {"a": 4.375, "b": 14.471, "c": 10.811}, "sites": [["Ag", "4c", 0, 0.4767, 0.25], ["Sr", "4c", 0, 0.7384, 0.25], ["Y", "4a", 0, 0, 0], ["Te", "8f", 0, 0.3539, 0.0546], ["Se", "4c", 0, 0.0815, 0.25]], "relaxed_in": "r²SCAN+rVV10", "before_relaxation": {"source": "a calculated one from the Open Quantum Materials Database", "space_group": "Cmcm", "cell": {"a": 4.305, "b": 14.755, "c": 10.815}, "sites": [["Ag", "4c", 0, 0.4738, 0.25], ["Sr", "4c", 0, 0.7384, 0.25], ["Y", "4a", 0, 0, 0], ["Te", "8f", 0, 0.3527, 0.0531], ["Se", "4c", 0, 0.0816, 0.25]]}}, "values": {"formation_energy_eV_per_atom": -1.534, "energy_above_hull_meV_per_atom": 27, "cohesive_energy_eV_per_atom": 4.4, "band_gap_eV": 1.21, "gap_is_direct": false, "least_direct_gap_eV": 1.57, "density_g_per_cm3": 6.0, "volume_Å3_per_atom": 28.52, "magnetic_order": "none", "formation_energy_with_spin_orbit_eV_per_atom": -1.528, "band_gap_with_spin_orbit_eV": 1.03, "least_direct_gap_with_spin_orbit_eV": 1.39, "dimensions_of_bonding": 3, "is_polar": false, "nearest_neighbours_Å": {"Ag–Se": 2.66, "Ag–Te": 2.76, "Y–Se": 2.95, "Sr–Se": 3.15}, "neighbours": {"Ag": "2 Se at 2.66 Å, 2 Te at 2.76 Å and 4 Y at 3.49 Å [AgSe₂Te₂ tetrahedron, angles 100 to 112°]", "Sr": "2 Se at 3.15 Å (88° apart) and 6 Te (4 at 3.47 and 2 at 3.55 Å)", "Y": "2 Se at 2.95 Å, 4 Te at 3.10 Å and 4 Ag at 3.49 Å [YSe₂Te₄ octahedron, angles 84 to 96°]", "Te": "1 Ag at 2.76 Å, 2 Y at 3.10 Å and 3 Sr (2 at 3.47 and 1 at 3.55 Å)", "Se": "2 Ag at 2.66 Å (111° apart), 2 Y at 2.95 Å and 2 Sr at 3.15 Å"}, "shortest_distances_of_other_pairs_Å": {"Ag–Sr": 3.79}, "lowest_mixture_of_other_formulas": [{"formula": "SrYAgTe3", "space_group": "Pnma", "share_of_atoms": 0.5, "formation_energy_eV_per_atom": -1.431, "structure_is_from": "OQMD"}, {"formula": "SrY2Se4", "space_group": "Pnma", "share_of_atoms": 0.292, "formation_energy_eV_per_atom": -2.282, "structure_is_from": "the Materials Project"}, {"formula": "Ag2Te", "space_group": "P2_1/c", "share_of_atoms": 0.125, "formation_energy_eV_per_atom": -0.081, "structure_is_from": "the Materials Project"}, {"formula": "SrTe", "space_group": "Fm-3m", "share_of_atoms": 0.083, "formation_energy_eV_per_atom": -2.04, "structure_is_from": "the Materials Project"}], "energy_above_that_mixture_meV_per_atom": 27}, "notes_on_the_results": {"notes": ["Through its 2 Te and 2 Se, Ag shares edges with 3 Sr and 4 Y, and corners with 2 Ag (Ag–Se–Ag 111°) and 4 Sr. Through its 6 Te and 2 Se, Sr shares faces with 2 Sr, edges with 3 Ag, 4 Sr and 6 Y, and corners with 4 Ag and 4 Y. Through its 4 Te and 2 Se, Y shares edges with 4 Ag, 6 Sr and 2 Y, and corners with 4 Sr and 2 Y (Y–Se–Y 133°).", "The formation energy is relative to fcc Ag, fcc Sr (ferromagnetic in r²SCAN+rVV10, unlike the real metal; the moments lower that metal by about 8 meV per Sr atom), hcp Y (ferromagnetic in r²SCAN+rVV10, unlike the real metal; the moments lower that metal by about 40 meV per Y atom), trigonal Te and trigonal Se.", "No moments survive from a start with parallel spins.", "The band gap is indirect, from Γ to the zone-boundary point k = (0, 1, 0). The least direct gap lies at the zone-boundary point k = (0, 1, 0). Here k is in the reciprocal axes of the conventional cell."]}, "run_times": {"relaxation_and_ground_state": ["The learned potential PET-MAD, first guess at the structure, which DFT may not use (12 atoms): 10 s on 4 vCPUs (Intel Xeon).", "r²SCAN+rVV10 single point, 3 runs (12 atoms): from 16 s (24 k-points) to 25 s (45 k-points, spin-polarised) on 4 vCPUs (AMD EPYC), summing to 62 s.", "r²SCAN+rVV10 relaxation (12 atoms, 45 k-points, 6 steps): 11 s on 16 vCPUs (AMD EPYC).", "r²SCAN+rVV10 single point with band energies (12 atoms, 48 k-points, bands at 52 k-points): 12 s on 16 vCPUs (AMD EPYC).", "r²SCAN+rVV10 single point with band energies (12 atoms, 48 k-points, bands at 8 k-points): 16 s on 4 vCPUs (AMD EPYC).", "r²SCAN+rVV10+SOC single point with band energies, 2 runs (12 atoms, 24 k-points): 12 s (bands at 9 k-points) and 20 s (with a search for the band edges over many further k-points) on 16 vCPUs (AMD EPYC).", "Together these used 21 vCPU-minutes."]}}